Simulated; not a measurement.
{"formula": "Rb3Am(PO4)2", "space_group": "P-3m1", "property": "band gap", "method": {"name": "HSE06, without phonons or spin–orbit coupling", "program": "our DFT code", "known_error": "We have no test on such magnets, and in our tests on four magnetic dioxides of actinides HSE06 missed the measured gap by 0.3 eV on average."}, "notes": ["Whether the gap is direct is judged in the zone of the magnetic cell, which is twice as large as the crystal's primitive cell and folds its bands.", "With americium this gap may depend on the code: in our one test, of its diiodide, VASP's was 0.4 eV narrower than our DFT code's.", "HSE06 with spin–orbit coupling isn't set up here for magnets.", "Spin–orbit coupling, which is left out, splits a partly filled f shell, and may change this gap markedly.", "The remaining notes are on the crystal's structure and ground state.", "Nearly all the compounds of Am from which the hull is built are copies of like elements' compounds, so a missing competing phase is likelier than usual.", "A partly filled 5f shell has several states in r²SCAN, and a calculation can end in one that is up to 0.1 eV per atom above the lowest, with another gap and another ranking of the magnetic orders. In our tests against measurement, r²SCAN bound trivalent americium too weakly, by about 0.8 eV for each Am atom, and tetravalent by 0.4. So it can make americium divalent where it really isn't.", "The ground state's moments on americium are the spins alone, without the orbital moments that spin–orbit coupling brings. In trivalent americium, the usual kind, the orbital moment cancels the spin, so americium may really have no moment.", "r²SCAN puts the filled 5f levels of americium too high and the empty ones too low, so the real gap may be much wider than r²SCAN's, as it was by 1.5 to 2 eV in our tests of three dioxides.", "r²SCAN can choose the wrong magnetic order, or give one to a crystal that really has none."], "caution": "The crystal's structure or ground state is in some doubt; see the notes after the results.", "structure": {"cell": {"a": 5.843, "c": 7.995}, "sites": [["Rb", "1a", 0, 0, 0], ["Rb", "2d", "1/3", "2/3", 0.2634], ["Am", "1b", 0, 0, 0.5], ["P", "2d", "1/3", "2/3", 0.7362], ["O", "2d", "1/3", "2/3", 0.9249], ["O", "6i", 0.1893, 0.8107, 0.6674]], "relaxed_in": "r²SCAN", "starting_structure": "a guess, made by putting other elements into another crystal's structure, with its cell estimated from like compounds, by learned potentials and a fit to DFT's volumes"}, "values": {"band_gap_eV": 3.51, "gap_type": "direct", "least_direct_gap_eV": 3.51, "band_gap_with_spin_orbit_eV": null}, "ground_state": {"method": "r²SCAN", "program": "our DFT code", "energy_above_hull_meV_per_atom": 0, "band_gap_eV": 0.8, "band_gap_with_spin_orbit_eV": 0.59, "magnetic_order": "antiferromagnetic", "kind_of_order_is_decided_in_this_method": false}, "notes_on_the_results": {"notes": ["The remaining notes are on the crystal's structure and ground state.", "The magnetic order is undecided, since the lowest states are too close to rank with confidence.", "The gap depends on the order: in r²SCAN and on the same k-points, another state, with a net moment of 6.0 μB per formula unit, has a gap that is 0.09 eV narrower."]}, "run_times": {"this_property": ["Our DFT code, HSE06 single point with band energies, 2 runs (28 atoms, 18 k-points, bands at 6 k-points, spin-polarised): 4.5 to 12 min each on 16 vCPUs.", "Our DFT code, PBEsol+U single point, 2 runs (28 atoms, 8 k-points, spin-polarised): 35 to 52 s each on 4 vCPUs (Intel Xeon).", "Our DFT code, PBEsol+U search for the lowest filling of the orbitals (28 atoms, 8 k-points, spin-polarised, light settings): 1.9 min on 4 vCPUs (Intel Xeon).", "Together these used 4.6 vCPU-hours."]}}